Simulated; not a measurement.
{"formula": "AgAu4Zn15", "space_group": "P4/mmm", "property": "plasma frequency and Fermi velocity", "method": {"name": "r²SCAN", "program": "The DFT code and BoltzTraP2 26.3.1", "known_error": "In our tests on 28 metals, its plasma frequencies missed the measured ones by 13% in the median and were mostly too high, most of all in the magnets Fe and FeSn, at 1.7 and 2.6 times the measured."}, "notes": ["BoltzTraP2 interpolated the bands from 3250 irreducible k-points. The sums over the Fermi surface are at 300 K, without spin–orbit coupling. The plasma frequency is Drude's, unscreened. All electrons are taken to have one mean free path λ, which isn't calculated. Correlations that make electrons heavier are left out."], "structure": {"cell": {"a": 3.896, "c": 19.517}, "sites": [["Ag", "1a", 0, 0, 0], ["Au", "2g", 0, 0, 0.1986], ["Au", "2g", 0, 0, 0.4004], ["Zn", "1c", 0.5, 0.5, 0], ["Zn", "2e", 0, 0.5, 0.5], ["Zn", "2h", 0.5, 0.5, 0.2016], ["Zn", "2h", 0.5, 0.5, 0.3993], ["Zn", "4i", 0, 0.5, 0.1002], ["Zn", "4i", 0, 0.5, 0.2998]], "relaxed_in": "r²SCAN", "starting_structure": "a calculated one from the Alexandria database"}, "values": {"plasma_frequency_eV": 8.13, "rms_fermi_velocity_1e5_m_per_s": 12.8, "resistivity_times_mean_free_path_1e-16_ohm_m2": 10.1, "lowest_plasma_frequency_eV": 7.93, "highest_plasma_frequency_eV": 8.23, "resistivity_times_mean_free_path_along_best_axis_1e-16_ohm_m2": 9.82, "resistivity_times_mean_free_path_along_worst_axis_1e-16_ohm_m2": 10.9}, "ground_state": {"method": "r²SCAN", "program": "dft", "energy_above_hull_meV_per_atom": 51, "magnetic_order": "none"}, "notes_on_the_results": {"notes": ["The plasma frequency is 8.23 eV in the ab plane and 7.93 along c, with a root mean square of 8.13. On their own k-mesh, these sums have 0.23 states per eV and atom at the Fermi level.", "The resistivity times λ is 9.82 × 10⁻¹⁶ Ω m² in the ab plane and 10.9 along c, with a harmonic mean of 10.1."]}, "run_times": {"this_property": ["r²SCAN single point with band energies, 15 runs (20 atoms, 144 k-points): from 21 s (bands at 44 k-points) to 2.1 min (bands at 320 k-points) on 16 vCPUs, summing to 16 min.", "BoltzTraP2, band interpolation and Boltzmann transport, 5 runs (20 atoms, 12 bands): from 26 s (44 irreducible k-points) to 33 s (1,224 irreducible k-points) on 4 vCPUs (Intel Xeon), summing to 2.5 min.", "BoltzTraP2, band interpolation and Boltzmann transport (20 atoms, 12 bands, 3,250 irreducible k-points): 83 s on 32 vCPUs (AMD EPYC).", "Together these used 5.3 vCPU-hours."]}}